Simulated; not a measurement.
{"formula": "CoGa3", "space_group": "Cmcm", "property": "orbital make-up of the electronic states", "method": {"name": "r²SCAN, with Löwdin's projections of the states", "program": "our DFT code", "known_error": "In our tests on 61 crystals, our DFT code and VASP agreed within 0.05 eV on a centre and 1 point on a share nine times in ten, but another choice of orbitals often changes a share by 10 to 60% of itself, and typically moves a centre by 0.1 eV, or by 0.3 for an early metal's d and 0.7 for a metal's p."}, "notes": ["Our DFT code projects the states on free atoms' orbitals, made orthogonal by Löwdin's method, and our own script averages over energy, so counts and shares are approximate.", "A shell's centre is the mean energy of the middle 80% of its filled states, over all its element's atoms, and its marks are the means around their 10% and 90% points. Its count includes its share of the bonds, so a formally empty shell has one too.", "Energies are from the Fermi level, and states are counted down to −12 eV, or −17 for Ga 4s and Ga 4p. A shell may have gaps between its marks, so its centre is a mean and needn't be a level. Weight in a distant band can pull a mark far out, and the centre too.", "Densities of states are of both spins, and are converged to about 5%, except beside narrow peaks and in dips. Those at the Fermi level are averaged over about 0.1 eV, so beside a steep edge they take in its tail.", "The rest of the states lies in shells that aren't named, such as most elements' outer s, or in no orbital, as between the atoms. Most metals' empty p shells aren't projected on, so their neighbours' counts and shares take in part of that weight.", "The remaining notes are on the crystal's structure and ground state.", "r²SCAN puts the magnetic metals Cr, Fe and Co too low in energy beside many of their compounds, so one that has been made can seem unstable, most of all where that element is among its competing phases.", "r²SCAN can give a metal moments that are too large, or that the real one lacks, and can choose the wrong order."], "caution": "The crystal's structure or ground state is in some doubt; see the notes after the results.", "values": {"filled_shells": {"Co 3d": {"electrons_per_atom": 8.0, "centre_eV": -2.01, "lower_mark_eV": -3.7, "upper_mark_eV": -1.0}, "Ga 4s": {"electrons_per_atom": 1.1, "centre_eV": -6.31, "lower_mark_eV": -10.7, "upper_mark_eV": -2.0}, "Ga 4p": {"electrons_per_atom": 2.1, "centre_eV": -4.46, "lower_mark_eV": -9.6, "upper_mark_eV": -1.1}}, "states_at_the_fermi_level_per_eV_per_atom": 0.2, "mean_states_per_eV_per_atom_in_ranges_from_the_fermi_level": {"−1.5 to 0 eV": 0.56, "−0.3 to 0 eV": 0.23, "0 to 0.3 eV": 0.25, "0 to 1.5 eV": 0.34}, "shares_at_the_fermi_level_percent": {"Ga 4p": 42, "Co 3d": 37, "Ga 4s": 16, "the rest": 4}, "states_at_the_fermi_level_per_eV_per_atom_of_its_element": {"Co 3d": 0.3, "Ga 4s": 0.043, "Ga 4p": 0.11}}, "structure": {"cell": {"a": 3.099, "b": 8.891, "c": 8.277}, "sites": [["Co", "4c", 0, 0.2342, 0.25], ["Ga", "4c", 0, 0.9521, 0.25], ["Ga", "8f", 0, 0.3621, 0.5431]], "relaxed_in": "r²SCAN", "starting_structure": "a calculated one from the Alexandria database"}, "ground_state": {"method": "r²SCAN", "program": "our DFT code", "energy_above_hull_meV_per_atom": 77, "magnetic_order": "antiferromagnetic"}, "notes_on_the_results": {"notes": ["Within 1.5 eV of the Fermi level the density of states, per eV and atom and averaged over about 0.1 eV, is highest (1.26) at −1.40 eV. It stays above half of that from −2.88 to −1.18 eV, which reaches beyond those 1.5 eV. Within 1.5 eV of the Fermi level it is lowest (0.19) at −0.05 eV.", "The remaining notes are on the crystal's structure and ground state.", "The crystal lies 77 meV per atom above another structure of this formula, a measured one (COD 1536084) in space group P4_2/mnm."]}, "run_times": {"this_property": ["Our DFT code, r²SCAN single point with density of states (8 atoms, 720 k-points, 3,872-point k-mesh for the density of states, spin-polarised): 2.1 min on 16 vCPUs (AMD EPYC)."]}}